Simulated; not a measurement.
{"material": "amorphous Si₅₆B₃₀Zr₉Al₅ oxynitride with 16% N", "family": "silicate glasses and oxynitrides", "design": {"base": "Si", "second": "Zr", "second_percent": 9, "third": "B", "third_percent": 30, "fourth": "Al", "fourth_percent": 5, "nitrogen": 16}, "nominal_atomic_percent": {"Al": 1.86, "B": 11.15, "N": 10.05, "O": 52.77, "Si": 20.82, "Zr": 3.35}, "method": "One cell of this glass, which learned potentials quenched from the melt and DFT then relaxed. One cell's values scatter about the glass's. Springs kept the hot anions from pairing. So fast a quench leaves more disorder than a real glass has, and the composition may really crystallise or unmix. VASP then calculated the cells in r²SCAN+rVV10 at one k-point, without spin. A cell counts as relaxed if no force is over 0.15 eV/Å. A learned potential proposes how the ions follow a strain or a field, and directions in which it slides are pinned. That can leave one cell's modulus a fifth too high. The moduli are Voigt's averages, an upper bound. Neighbours are counted within 1.32 times the cation's usual distance to its three nearest anions, and their means are over the cations. The mean bond length averages each kind of bond's median. The formation energy is from the elements' crystals and molecules, whose runs had their own cutoff and k-meshes, with no correction. The electrons' responses are plain r²SCAN's. The spectrum is of independent electrons on a finer mesh, with the empty bands raised by HSE06's shift. Tauc's line is fitted where α is 30,000 to 200,000 per cm, and no gap is given where it ends well below the cells' lowest transitions. The index is at 633 nm, from ε∞ in a finite field, with that spectrum's dispersion.", "check_against_measurements": {"summary": "Against measurements on dense films and bulk glasses of oxides and oxynitrides, this method's mean error, and its root-mean-square error in a change, were: density 1% low and 5% (45 cases); Young's modulus 18% low and 21% (29 cases); index 1% high and 3% (34 cases); dielectric constant κ 3% low and 37% (76 cases); Tauc gap 13% low and 23% (31 cases, and 1 with no value). Over amorphous materials of all sorts, they were 1% high and 2% for 50 bond lengths, and 1% high and 13% for 53 coordination numbers. No formation energy or thermal conductivity was compared.", "properties": {"density": {"bar": "met", "least_change_taken_as_resolved": "12%"}, "Young's modulus": {"bar": "missed, with an error in a change of 21% (23% among films), against a bar of 11% and 64% for predicting no change", "least_change_taken_as_resolved": "26%"}, "refractive index": {"bar": "missed, with an error in a change of 4.1% among films, against a bar of 3.5% and 19% for predicting no change", "least_change_taken_as_resolved": "7%"}, "dielectric constant κ": {"bar": "missed, with an error in a change of 37% (45% among films), against a bar of 15% and 90% for predicting no change", "least_change_taken_as_resolved": "45%"}, "Tauc gap": {"bar": "missed, with an error in a change of 23%, against a bar of 9% and 39% for predicting no change", "least_change_taken_as_resolved": "26%"}, "mean bond length": {"bar": "missed, with an error in a change of 2.7% among films, against a bar of 2% and 22% for predicting no change", "least_change_taken_as_resolved": "4%"}, "mean coordination number": {"bar": "missed, with an error in a change of 13% (15% among films), against a bar of 10% and 69% for predicting no change", "least_change_taken_as_resolved": "17%"}}}, "caution": "Some of these results are doubtful; see the notes after them.", "atoms_in_the_cell": {"Al": 2, "B": 12, "N": 10, "O": 54, "Si": 21, "Zr": 3}, "density_g_per_cm3": 2.423, "youngs_modulus_gpa": 61.755, "mean_coordination": 3.711, "mean_bond_length_angstrom": 1.633, "formation_energy_ev_per_atom": -2.535, "static_dielectric_constant": 4.956, "refractive_index": 1.59, "tauc_gap_ev": 5.449, "bulk_modulus_gpa": 37.921, "shear_modulus_gpa": 25.133, "electronic_dielectric_constant": 2.486, "hse06_gap_between_levels_at_gamma_ev": 5.283, "failures": [], "structure_from_the_learned_potential": {"cubic_cell_side_angstrom": 11.201, "positions_angstrom": {"Al": [[4.987, 4.188, 0.797], [0.63, 2.206, 5.3]], "B": [[10.01, 3.15, 7.15], [8.537, 0.937, 7.316], [10.706, 10.717, 2.637], [8.2, 5.653, 4.36], [0.333, 8.486, 9.304], [2.929, 4.21, 2.828], [6.351, 11.085, 7.54], [5.402, 9.182, 6.209], [0.034, 8.513, 2.41], [2.93, 1.192, 5.325], [0.916, 3.009, 2.556], [5.802, 4.815, 4.505]], "N": [[2.357, 2.884, 2.442], [10.753, 8.957, 8.422], [5.83, 9.884, 7.457], [6.163, 7.92, 6.187], [4.673, 5.445, 5.012], [6.229, 7.348, 9.073], [7.042, 1.043, 7.546], [0.516, 9.883, 2.191], [5.015, 7.778, 11.144], [9.682, 0.189, 2.976]], "O": [[1.116, 8.008, 10.24], [6.384, 3.58, 1.635], [7.013, 3.975, 7.751], [6.8, 9.772, 10.43], [8.968, 2.264, 1.454], [1.23, 0.066, 8.316], [8.946, 5.348, 1.263], [3.897, 4.743, 2.074], [2.662, 4.829, 6.735], [1.253, 10.64, 10.869], [9.696, 4.061, 8.14], [1.607, 5.663, 0.277], [7.296, 1.557, 3.256], [2.325, 4.833, 3.917], [5.27, 5.177, 10.626], [7.768, 2.682, 9.572], [9.143, 2.075, 6.984], [9.151, 10.967, 7.49], [10.352, 6.559, 10.713], [2.848, 9.009, 1.148], [11.044, 3.317, 6.354], [0.317, 3.626, 1.462], [1.534, 6.901, 7.694], [3.296, 0.687, 9.792], [1.096, 2.007, 10.266], [3.708, 6.325, 8.843], [2.628, 0.409, 1.601], [5.907, 3.48, 4.254], [8.829, 4.51, 4.026], [1.646, 9.315, 6.463], [4.505, 9.391, 5.258], [4.8, 1.781, 2.458], [4.732, 7.863, 2.66], [7.886, 7.503, 0.095], [1.858, 4.485, 9.166], [5.651, 0.932, 10.926], [3.037, 0.373, 6.432], [5.249, 10.054, 1.324], [0.424, 7.492, 1.626], [2.369, 2.419, 5.368], [5.086, 2.365, 8.84], [3.221, 0.637, 4.1], [0.234, 7.237, 5.459], [0.51, 0.496, 5.783], [6.814, 5.772, 4.222], [3.866, 2.957, 11.103], [7.645, 11.191, 1.181], [10.306, 8.323, 3.381], [8.229, 8.549, 8.013], [8.227, 5.326, 9.886], [9.625, 9.045, 5.862], [0.095, 2.727, 3.603], [2.793, 7.073, 5.373], [8.85, 6.75, 4.841]], "Si": [[1.852, 10.277, 1.128], [6.6, 8.166, 10.549], [1.666, 0.576, 9.773], [4.906, 6.552, 9.891], [6.125, 2.615, 2.899], [4.455, 1.708, 10.182], [8.261, 4.106, 8.875], [3.256, 1.417, 2.692], [1.564, 10.941, 6.749], [9.495, 9.382, 7.448], [6.686, 8.238, 7.737], [4.431, 8.631, 1.282], [8.83, 6.192, 11.104], [2.422, 5.595, 8.154], [6.619, 2.51, 8.396], [10.041, 7.828, 4.896], [8.41, 0.948, 2.227], [3.05, 5.372, 5.275], [1.532, 7.723, 6.29], [0.606, 6.882, 0.142], [6.316, 10.819, 0.386]], "Zr": [[9.599, 3.851, 2.317], [4.949, 7.47, 4.565], [1.832, 3.71, 10.996]]}}, "structure_relaxed_by_dft": {"cubic_cell_side_angstrom": 11.203, "positions_angstrom": {"Al": [[5.0, 4.194, 0.789], [0.627, 2.21, 5.298]], "B": [[10.015, 3.16, 7.148], [8.541, 0.936, 7.332], [10.71, 10.74, 2.63], [8.187, 5.652, 4.358], [0.34, 8.473, 9.304], [2.936, 4.224, 2.822], [6.345, 11.097, 7.536], [5.405, 9.176, 6.199], [0.025, 8.526, 2.417], [2.945, 1.197, 5.321], [0.92, 3.009, 2.563], [5.786, 4.803, 4.507]], "N": [[2.363, 2.893, 2.437], [10.778, 8.971, 8.419], [5.836, 9.889, 7.447], [6.183, 7.921, 6.178], [4.659, 5.425, 5.031], [6.215, 7.348, 9.059], [7.043, 1.053, 7.553], [0.516, 9.892, 2.193], [5.003, 7.778, 11.131], [9.683, 0.194, 3.003]], "O": [[1.123, 7.995, 10.246], [6.406, 3.599, 1.626], [7.012, 3.982, 7.746], [6.79, 9.774, 10.412], [8.993, 2.247, 1.432], [1.238, 0.078, 8.316], [8.932, 5.348, 1.268], [3.907, 4.746, 2.06], [2.638, 4.822, 6.741], [1.266, 10.632, 10.868], [9.696, 4.07, 8.146], [1.623, 5.671, 0.303], [7.313, 1.569, 3.241], [2.322, 4.853, 3.907], [5.267, 5.175, 10.614], [7.761, 2.698, 9.584], [9.165, 2.067, 7.01], [9.137, 10.957, 7.514], [10.354, 6.558, 10.733], [2.844, 9.008, 1.159], [11.039, 3.335, 6.335], [0.318, 3.636, 1.471], [1.517, 6.9, 7.703], [3.306, 0.679, 9.798], [1.112, 2.005, 10.289], [3.7, 6.317, 8.83], [2.622, 0.414, 1.609], [5.897, 3.472, 4.242], [8.808, 4.498, 4.026], [1.653, 9.318, 6.467], [4.49, 9.362, 5.253], [4.816, 1.792, 2.415], [4.737, 7.852, 2.655], [7.882, 7.514, 0.09], [1.837, 4.493, 9.191], [5.665, 0.938, 10.922], [3.044, 0.375, 6.43], [5.249, 10.048, 1.31], [0.415, 7.503, 1.634], [2.367, 2.419, 5.36], [5.082, 2.372, 8.842], [3.276, 0.663, 4.095], [0.231, 7.242, 5.456], [0.517, 0.502, 5.785], [6.795, 5.772, 4.231], [3.876, 2.956, 11.11], [7.645, 11.178, 1.187], [10.299, 8.339, 3.391], [8.236, 8.541, 8.033], [8.224, 5.343, 9.884], [9.618, 9.04, 5.878], [0.099, 2.71, 3.604], [2.791, 7.065, 5.391], [8.849, 6.746, 4.83]], "Si": [[1.851, 10.279, 1.136], [6.592, 8.166, 10.533], [1.673, 0.575, 9.778], [4.898, 6.551, 9.878], [6.138, 2.62, 2.883], [4.458, 1.709, 10.188], [8.257, 4.12, 8.875], [3.275, 1.431, 2.678], [1.569, 10.942, 6.752], [9.502, 9.379, 7.468], [6.698, 8.231, 7.728], [4.429, 8.623, 1.28], [8.823, 6.2, 11.111], [2.401, 5.589, 8.161], [6.615, 2.517, 8.399], [10.033, 7.831, 4.902], [8.425, 0.939, 2.217], [3.036, 5.365, 5.283], [1.527, 7.725, 6.296], [0.61, 6.882, 0.158], [6.32, 10.816, 0.378]], "Zr": [[9.586, 3.842, 2.318], [4.975, 7.449, 4.569], [1.835, 3.711, 11.025]]}}, "notes_on_the_results": {"known_limit": "Over the 6 cells of amorphous Si₅₆B₃₀Zr₉Al₅ oxynitride with 16% N, 6 of the 67 B atoms have only two neighbours. The learned potential's fast quench often leaves such atoms, so boron's coordination here, and the properties that depend on it, needn't be a real glass's."}, "run_times": ["melt and quench on the learned potential PET-MAD-S 1.6 (with VASP's single points, to correct its pressure), 6 runs (97 to 102 atoms): 5,911 to 8,468 s each on 4 vCPUs (AMD EPYC).", "r²SCAN+rVV10 relaxation in VASP, 6 runs (97 to 102 atoms): 208 to 788 s each on 16 vCPUs (AMD EPYC, Intel Xeon).", "r²SCAN response to a field in VASP, 4 runs (97 to 102 atoms): 1,027 to 2,473 s each on 16 vCPUs (AMD EPYC, Intel Xeon).", "r²SCAN+rVV10 force constants in VASP, 4 runs (97 to 102 atoms): 345 to 743 s each on 16 vCPUs (AMD EPYC, Intel Xeon).", "r²SCAN+rVV10 elastic constants in VASP, 6 runs (97 to 102 atoms): 593 to 1,204 s each on 16 vCPUs (AMD EPYC, Intel Xeon).", "HSE06 levels in VASP, 4 runs (97 to 102 atoms): 140 to 214 s each on 16 vCPUs (AMD EPYC, Intel Xeon).", "r²SCAN optical spectrum in VASP, 4 runs (97 to 102 atoms): 332 to 822 s each on 16 vCPUs (AMD EPYC, Intel Xeon)."]}